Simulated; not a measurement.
{"title": "SiH₂Cl₂(g) + H* → SiHCl₂* + H₂(g), at a surface Ge atom on H-covered Ge(111)", "sort": "exchange with a surface group", "process": "epitaxy on Ge from the vapour, or its doping, pretreatment or contamination", "equation": "SiH₂Cl₂(g) + H* → SiHCl₂* + H₂(g)", "surface": "H-covered Ge(111): unreconstructed. Each dangling bond bears H. The site is a surface Ge atom. In the equation, * marks a group on the surface.", "molecules": ["dichlorosilane"], "series": [{"series": "exchange with a surface group, as the reaction changes (crystal: Ge; face: (111); cover of the other sites: H; at a surface Ge atom)", "what_changes": "the reaction", "here": "SiH₂Cl₂(g) + H* → SiHCl₂* + H₂(g)"}, {"series": "exchange with a surface group, as the crystal changes (reaction: SiH₂Cl₂(g) + H* → SiHCl₂* + H₂(g); face: (111); cover of the other sites: H)", "what_changes": "the crystal", "here": "Ge, at a surface Ge atom"}, {"series": "exchange with a surface group, as the face changes (reaction: SiH₂Cl₂(g) + H* → SiHCl₂* + H₂(g); crystal: Ge; cover of the other sites: H; at a surface Ge atom)", "what_changes": "the face", "here": "(111)"}], "method": {"slab": "The slab has 8 atomic layers, and was built at the bulk's r²SCAN+rVV10 lattice constants. Its lowest two layers are held, as is the underside's ending of H. The top's reconstruction and cover were chosen, and weren't tested against others. For this record DFT relaxed all but the 27 held atoms of the slab's 90 (Ge₇₂H₁₈), in a periodic cell of 12.00 by 12.00 Å at 120° (1.25 nm²) that is 30 Å high.", "dft": "Plane-wave PAW DFT in our DFT code, with a cutoff of 510 eV (around which the plane waves fade out), a 2×2 mesh of k-points shifted from Γ by 0.5 and 0.5 of a step, Gaussian smearing of 0.02 eV and a dipole correction. Each gas is one molecule in a box, at the same cutoff. Structures were converged on r²SCAN+rVV10's own forces, to 0.03 eV/Å unless a doubt says otherwise, by our optimiser, in which a learned potential only chooses the next point. Each energy is then a single point with a search for lower electronic states, magnetic ones included. The values in HSE06-D3(BJ), rev-vdW-DF2, RPBE and ωB97M-V are such single points on r²SCAN+rVV10's structures, and not those methods' own minima or saddles. RPBE has no dispersion term, so can put a state that dispersion binds, as it does a large adsorbed molecule, far too high.", "search": "Paths were searched with the potential PET-MAD (PET-MAD-S 1.6, learned from r²SCAN without spin), with D3(BJ) added. From 2 choices of reacting atoms it relaxed 112 poses with the bonds half made, tried to climb from 21 of them to saddles, and drove the bonds from 10 other starts, and found 7 paths, repeats included. The choices were of these sorts: the two bonds swap partners; the molecule's Si atom gives one of its own H atoms to the leaving group, and takes the surface's. 2 of the lowest paths were then tried in DFT. The record gives one that runs downhill from the gas if there is one, and otherwise the lowest, preferring those without side reactions. Each saddle has a negative curvature in DFT, and was followed down on both sides. A lower path, or another reaction altogether, may exist. Any barrier between the gas and the path's start wasn't searched for in DFT.", "clusters": "A value “on a cluster” is the slab's in ωB97M-V, plus the named method's less ωB97M-V's on H12Cl2Ge4Si, which is cut from each structure around the reacting atoms, with H on its 9 cut bonds. A gas is its own cluster. Those runs are our DFT code's, all-electron and scalar-relativistic, with the functionals in x2c-TZVPPall with added diffuse functions, and with no counterpoise correction. CCSD(T) is on restricted Hartree–Fock orbitals, with a frozen core and frozen natural orbitals, in x2c-TZVPPall, and MP2 adds the step to x2c-QZVPPall with diffuse functions, without extrapolating. Whatever the cluster leaves out, such as most of a molecule's binding by dispersion, stays the hybrid's. As a test of the cut, the change from r²SCAN+rVV10 to ωB97M-V in the barrier differs by 0.01 eV between cluster and slab, or 0% of that value.", "zero_point_terms": "They are harmonic, from the vibrations of 10 atoms at and around the reacting bonds, with all the others held. Each is for r²SCAN+rVV10's own states, and needn't suit a method whose value is between others.", "warnings": "The optimiser's points go through the program's interface for dynamics, which can warn of a trajectory's energy whenever the search jumps to an unrelated structure. A real change of electronic state at a given structure shows against its single point, and is then listed as a doubt."}, "known_errors": ["This sort of step hasn't been checked against measurements. Where 17 of our saddles' energies from the gas were set against experiments, mostly for small molecules on silicon and metals, r²SCAN+rVV10 was off by 0.38 eV on average (70% of their mean size), and too low in 16. On the same structures the error was 0.30 eV (55%) in rev-vdW-DF2, 0.28 eV (51%) in RPBE.", "In 94 random steps of this kind, a second search with two to four times the tries found a path more than 0.1 eV lower, or one with no barrier, in 6, where barriers averaged 1.0 eV. Six slower ones hadn't ended, and neither search can find a mechanism that wasn't among its routes.", "On our structures, mostly of non-metals, VASP's single points repeated 133 of r²SCAN+rVV10's barriers to 0.008 eV on average (1% of their mean size), and 159 reaction energies to 0.012 eV (1%). A finer k-mesh moved such values by under 0.01 eV on average (under 1%), and by 0.17 eV at most.", "Energies are electronic ones, extrapolated to no smearing, with no zero-point, thermal or entropy terms and no spin–orbit coupling. They hold for this slab and coverage, and the slab's size wasn't varied for this case."], "reacting_bonds": {"site_and_mechanism": "the two bonds swap partners", "bonds_to_form": ["Si91–Ge5", "H94–H89"], "bonds_to_break": ["Si91–H94", "Ge5–H89"]}, "outcome": "One saddle was found on the path.", "values": [{"quantity": "barrier", "definition": "The energy of the saddle less that of the path's start.", "eV": {"r²SCAN+rVV10": 2.18, "CCSD(T) on a cluster": 2.58, "HSE06-D3(BJ)": 2.19, "rev-vdW-DF2": 2.1, "RPBE": 2.33, "ωB97M-V": 2.58}, "agreement": "The slab's 4 methods with dispersion span 0.48 eV, or 22% of r²SCAN+rVV10's value.", "zero_point_term_to_add_eV": {"r²SCAN+rVV10": -0.06}}, {"quantity": "saddle's energy from the gas", "definition": "The energy of the saddle less that of the reactants apart. It's negative where the saddle lies below the gas's level.", "eV": {"r²SCAN+rVV10": 1.97, "CCSD(T) on a cluster": 2.31, "HSE06-D3(BJ)": 1.84, "rev-vdW-DF2": 1.9, "RPBE": 2.54, "ωB97M-V": 2.3}, "agreement": "The slab's 4 methods with dispersion agree on the sign, and span 0.46 eV, or 23% of r²SCAN+rVV10's value. RPBE, without dispersion, has the same sign as r²SCAN+rVV10.", "zero_point_term_to_add_eV": {"r²SCAN+rVV10": -0.05}}, {"quantity": "reverse barrier", "definition": "The energy of the saddle less that of the path's end.", "eV": {"r²SCAN+rVV10": 2.39, "CCSD(T) on a cluster": 2.77, "HSE06-D3(BJ)": 2.47, "rev-vdW-DF2": 2.37, "RPBE": 2.44, "ωB97M-V": 2.72}, "agreement": "The slab's 4 methods with dispersion span 0.35 eV, or 15% of r²SCAN+rVV10's value.", "zero_point_term_to_add_eV": {"r²SCAN+rVV10": 0.05}}, {"quantity": "largest rise", "definition": "Each method's own largest rise from one state to a later one, between the reactants and the products, among the states that it calculated. In r²SCAN+rVV10 it's from the path's start to the saddle.", "eV": {"r²SCAN+rVV10": 2.18, "CCSD(T) on a cluster": 2.58, "HSE06-D3(BJ)": 2.19, "rev-vdW-DF2": 2.1, "RPBE": 2.54, "ωB97M-V": 2.58}, "agreement": "The slab's 4 methods with dispersion span 0.48 eV, or 22% of r²SCAN+rVV10's value.", "zero_point_term_to_add_eV": {"r²SCAN+rVV10": -0.06}}, {"quantity": "adsorption energy", "definition": "The energy of the path's start less that of the reactants apart. It's negative where the gas binds, before it reacts. Only places near the reacting sites were searched.", "eV": {"r²SCAN+rVV10": -0.21, "CCSD(T) on a cluster": -0.27, "HSE06-D3(BJ)": -0.35, "rev-vdW-DF2": -0.2, "RPBE": 0.22, "ωB97M-V": -0.28}, "agreement": "The slab's 4 methods with dispersion agree on the sign, and span 0.15 eV, or 71% of r²SCAN+rVV10's value. RPBE, without dispersion, has the opposite sign to r²SCAN+rVV10.", "zero_point_term_to_add_eV": {"r²SCAN+rVV10": 0.01}}, {"quantity": "reaction energy", "definition": "The energy of the products apart less that of the reactants apart. It's negative where the step releases energy. The surface after was relaxed from this path's end, and may not be in its lowest form.", "eV": {"r²SCAN+rVV10": -0.39, "CCSD(T) on a cluster": -0.42, "HSE06-D3(BJ)": -0.57, "rev-vdW-DF2": -0.43, "RPBE": 0.09, "ωB97M-V": -0.38}, "agreement": "The slab's 4 methods with dispersion agree on the sign, and span 0.19 eV, or 49% of r²SCAN+rVV10's value. RPBE, without dispersion, has the opposite sign to r²SCAN+rVV10.", "zero_point_term_to_add_eV": {"r²SCAN+rVV10": -0.13}}, {"quantity": "reaction energy before anything leaves", "definition": "The energy of the path's end less that of the reactants apart.", "eV": {"r²SCAN+rVV10": -0.42, "CCSD(T) on a cluster": -0.46, "HSE06-D3(BJ)": -0.63, "rev-vdW-DF2": -0.47, "RPBE": 0.1, "ωB97M-V": -0.42}, "agreement": "The slab's 4 methods with dispersion agree on the sign, and span 0.21 eV, or 50% of r²SCAN+rVV10's value. RPBE, without dispersion, has the opposite sign to r²SCAN+rVV10.", "zero_point_term_to_add_eV": {"r²SCAN+rVV10": -0.1}}, {"quantity": "desorption energy of what leaves", "definition": "The energy of the products apart less that of the path's end. It includes the surface's relaxation afterwards, and no barrier to it was searched for.", "eV": {"r²SCAN+rVV10": 0.03, "CCSD(T) on a cluster": 0.04, "HSE06-D3(BJ)": 0.06, "rev-vdW-DF2": 0.04, "RPBE": -0.01, "ωB97M-V": 0.04}, "agreement": "The slab's 4 methods with dispersion agree on the sign, and span 0.03 eV.", "zero_point_term_to_add_eV": {"r²SCAN+rVV10": -0.03}}], "rate_constants": {"about": "log₁₀ of rates in s⁻¹ over one saddle at one site, by harmonic transition-state theory. Each takes its method's energies, and r²SCAN+rVV10's quantum vibrations of the atoms that the zero-point terms cover, with those under 50 cm⁻¹ raised to that. The spread is that of the methods with dispersion. It isn't the whole error, since tunnelling, other paths, anharmonic motion and the other atoms' entropy are left out. None is given where a barrier is too low for the theory, or from a molecule that the method binds by under 3kT. They haven't been checked against measurements, and aren't rates of growth or etching.", "tables": [{"of": "From the gas over the saddle. It's for a free site and an ideal gas at 1 Torr, and holds while adsorbed molecules mostly desorb again. None is given where they would mostly fill the site.", "rates": [{"celsius": 300, "log10_per_second": {"r²SCAN+rVV10": -15.6, "CCSD(T) on a cluster": -18.6, "HSE06-D3(BJ)": -14.5, "rev-vdW-DF2": -15.0, "RPBE": -20.7, "ωB97M-V": -18.5}, "spread_in_decades": 4.1}, {"celsius": 400, "log10_per_second": {"r²SCAN+rVV10": -13.0, "CCSD(T) on a cluster": -15.5, "HSE06-D3(BJ)": -12.0, "rev-vdW-DF2": -12.4, "RPBE": -17.3, "ωB97M-V": -15.4}, "spread_in_decades": 3.5}, {"celsius": 500, "log10_per_second": {"r²SCAN+rVV10": -11.0, "CCSD(T) on a cluster": -13.2, "HSE06-D3(BJ)": -10.2, "rev-vdW-DF2": -10.5, "RPBE": -14.7, "ωB97M-V": -13.1}, "spread_in_decades": 3.0}]}, {"of": "From the path's start over the saddle. The molecule can desorb instead, so this doesn't rank gases by how readily they react.", "rates": [{"celsius": 300, "log10_per_second": {"r²SCAN+rVV10": -6.3, "CCSD(T) on a cluster": -9.8, "HSE06-D3(BJ)": -6.3, "rev-vdW-DF2": -5.5, "RPBE": null, "ωB97M-V": -9.7}, "spread_in_decades": 4.3}, {"celsius": 400, "log10_per_second": {"r²SCAN+rVV10": -3.5, "CCSD(T) on a cluster": -6.5, "HSE06-D3(BJ)": -3.5, "rev-vdW-DF2": -2.8, "RPBE": null, "ωB97M-V": -6.4}, "spread_in_decades": 3.7}, {"celsius": 500, "log10_per_second": {"r²SCAN+rVV10": null, "CCSD(T) on a cluster": -4.0, "HSE06-D3(BJ)": -1.5, "rev-vdW-DF2": null, "RPBE": null, "ωB97M-V": -4.0}}]}]}, "states": {"about": "All of these are r²SCAN+rVV10's, unless a key names another method. An atom's number is its place in the cell, and a bonded neighbour is any atom within about 1.3 times the sum of the covalent radii, which at a saddle can be a mere contact. Energies count from the surface before the step, with any arriving gas far away. An imaginary wavenumber is from DFT's curvature along a direction that the optimiser's model gave, so its size is a lower limit. Stiff vibrations are the harmonic ones above 1300 cm⁻¹, of the atoms around the reacting bonds alone. Bader's charges are left out where their basins were doubtful, and on a slab with covalent bonds between like atoms, where their signs can mislead. Löwdin's are on another scale, and are too positive by the electrons that their orbitals miss, as their mean shows. A slab's gap and edges are those of the whole thin slab at its k-points, surface states and underside included, so they aren't the material's own. Those points omit Γ, so they can overstate even the slab's gap, and serve only to compare states. Where a molecule has no bound empty level, its LUMO is a state of its box. The dipole is the whole cell's, and is positive where its positive end is on top.", "in_order": [{"state": "the surface before the step", "is": "a minimum", "lengths_Å": {"Ge5–H89": 1.54}, "stiff_vibrations_per_cm": [2036], "bonded_neighbours_Å": {"Ge5": "H89 1.54, Ge14 2.44, Ge18 2.44, Ge17 2.44", "H89": "Ge5 1.54"}, "loewdin_charges_e": {"Ge5": 0.1, "H89": -0.02, "mean of all atoms": 0.03}, "gap_eV": {"r²SCAN+rVV10": 1.32, "HSE06-D3(BJ)": 1.65}, "band_edges_from_the_vacuum_eV": {"r²SCAN+rVV10": {"highest_filled": -4.62, "lowest_empty": -3.3}, "HSE06-D3(BJ)": {"highest_filled": -4.78, "lowest_empty": -3.13}}, "dipole_e_Å": 0.01}, {"state": "the arriving gas", "is": "a molecule of SiH₂Cl₂", "lengths_Å": {"Si91–H94": 1.47}, "stiff_vibrations_per_cm": [2268, 2280], "bonded_neighbours_Å": {"Si91": "H94 1.47, H95 1.47, Cl92 2.04, Cl93 2.04", "H94": "Si91 1.47"}, "loewdin_charges_e": {"Si91": 0.97, "H94": -0.08, "mean of all atoms": 0.07}, "homo_lumo_gap_eV": {"r²SCAN+rVV10": 7.38, "HSE06-D3(BJ)": 8.03}}, {"state": "the path's start", "is": "a minimum", "energy_eV": -0.21, "lengths_Å": {"Si91–Ge5": 4.15, "H94–H89": 2.62, "Si91–H94": 1.47, "Ge5–H89": 1.54}, "stiff_vibrations_per_cm": [2028, 2266, 2283], "bonded_neighbours_Å": {"Ge5": "H89 1.54, Ge17 2.44, Ge14 2.44, Ge18 2.44", "H89": "Ge5 1.54", "Si91": "H94 1.47, H95 1.47, Cl92 2.04, Cl93 2.04", "H94": "Si91 1.47"}, "loewdin_charges_e": {"Ge5": 0.1, "H89": -0.05, "Si91": 0.94, "H94": -0.11, "mean of all atoms": 0.03}, "gap_eV": {"r²SCAN+rVV10": 1.32, "HSE06-D3(BJ)": 1.65}, "dipole_e_Å": -0.11}, {"state": "the saddle", "is": "a saddle", "energy_eV": 1.97, "lengths_Å": {"Si91–Ge5": 2.81, "H94–H89": 1.19, "Si91–H94": 1.64, "Ge5–H89": 1.84}, "angles_deg": {"H94–Si91–Ge5": 81, "H89–Ge5–Si91": 32, "Si91–H94–H89": 67, "Ge5–H89–H94": 171}, "imaginary_wavenumber_per_cm": 1057, "stiff_vibrations_per_cm": [1577, 1744, 2267], "bonded_neighbours_Å": {"Ge5": "H89 1.84, Ge18 2.45, Ge17 2.45, Ge14 2.46, Si91 2.81", "H89": "Si91 1.60, Ge5 1.84", "Si91": "H95 1.47, H89 1.60, H94 1.64, Cl92 2.06, Cl93 2.13, Ge5 2.81", "H94": "Si91 1.64"}, "loewdin_charges_e": {"Ge5": 0.01, "H89": 0.08, "Si91": 0.89, "H94": -0.09, "mean of all atoms": 0.03}, "gap_eV": {"r²SCAN+rVV10": 1.32, "HSE06-D3(BJ)": 1.65}, "dipole_e_Å": -0.25}, {"state": "the path's end", "is": "a minimum", "energy_eV": -0.42, "lengths_Å": {"Si91–Ge5": 2.37, "H94–H89": 0.74, "Si91–H94": 4.47, "Ge5–H89": 5.3}, "stiff_vibrations_per_cm": [2218, 4411], "bonded_neighbours_Å": {"Ge5": "Si91 2.37, Ge18 2.44, Ge14 2.45, Ge17 2.45", "H89": "H94 0.74", "Si91": "H95 1.48, Cl92 2.06, Cl93 2.06, Ge5 2.37", "H94": "H89 0.74"}, "loewdin_charges_e": {"Ge5": -0.05, "H89": 0.02, "Si91": 0.81, "H94": 0.05, "mean of all atoms": 0.03}, "gap_eV": {"r²SCAN+rVV10": 1.32, "HSE06-D3(BJ)": 1.65}, "dipole_e_Å": -0.13}, {"state": "the surface after the step", "is": "a minimum", "lengths_Å": {"Si91–Ge5": 2.37}, "stiff_vibrations_per_cm": [2218], "bonded_neighbours_Å": {"Ge5": "Si91 2.37, Ge18 2.44, Ge14 2.45, Ge17 2.45", "Si91": "H95 1.48, Cl93 2.06, Cl92 2.06, Ge5 2.37"}, "loewdin_charges_e": {"Ge5": -0.05, "Si91": 0.81, "mean of all atoms": 0.03}, "gap_eV": {"r²SCAN+rVV10": 1.32, "HSE06-D3(BJ)": 1.65}, "band_edges_from_the_vacuum_eV": {"r²SCAN+rVV10": {"highest_filled": -4.84, "lowest_empty": -3.53}, "HSE06-D3(BJ)": {"highest_filled": -5.03, "lowest_empty": -3.38}}, "dipole_e_Å": -0.14}, {"state": "the leaving gas", "is": "a molecule of H₂", "lengths_Å": {"H94–H89": 0.74}, "stiff_vibrations_per_cm": [4432], "bonded_neighbours_Å": {"H89": "H94 0.74", "H94": "H89 0.74"}, "loewdin_charges_e": {"H89": 0.04, "H94": 0.04, "mean of all atoms": 0.04}, "homo_lumo_gap_eV": {"r²SCAN+rVV10": 10.91, "HSE06-D3(BJ)": 11.49}}]}, "structures": {"about": "Positions in Å of the reacting groups and the atoms that hold them, with the vacuum along +z. The slab is periodic in its plane, so two bonded atoms may be printed a cell apart. The minima and saddles are r²SCAN+rVV10's.", "the path's start": "Ge5 1.99 5.77 18.09; Ge14 2.01 3.45 17.33; Ge17 0.00 6.93 17.30; Ge18 4.01 6.93 17.36; H89 1.91 5.78 19.63; Si91 3.74 5.06 21.79; Cl92 5.02 4.22 23.14; Cl93 4.01 7.08 21.73; H94 4.04 4.50 20.46; H95 2.35 4.78 22.22", "the saddle": "Ge5 2.01 5.76 18.10; Ge14 2.01 3.45 17.25; Ge17 -0.01 6.93 17.36; Ge18 4.03 6.94 17.37; H89 2.11 4.69 19.59; Si91 1.91 5.58 20.90; Cl92 3.48 5.25 22.19; Cl93 2.03 7.70 20.86; H94 1.99 3.98 20.54; H95 0.49 5.41 21.28", "the path's end": "Ge5 2.01 5.76 18.10; Ge14 2.01 3.45 17.32; Ge17 0.00 6.93 17.32; Ge18 4.02 6.93 17.34; H89 1.81 1.77 21.57; Si91 1.89 5.68 20.47; Cl92 3.56 4.76 21.24; Cl93 1.78 7.57 21.26; H94 1.65 1.60 22.27; H95 0.72 4.93 20.96"}, "run_times": ["relaxations with the learned potential PET-MAD and D3(BJ) (90 atoms): 14 s on 8 vCPUs (Intel Xeon).", "search for the step's paths with the learned potential PET-MAD and D3(BJ) (95 atoms): 2,705 s on 16 vCPUs (AMD EPYC).", "r²SCAN+rVV10 relaxation in our DFT code, with the learned potential PET-MAD choosing the steps, 4 runs (90 to 95 atoms): 57 to 348 s each on 16 vCPUs (AMD EPYC, AMD EPYC 9755, Intel Xeon 6975P-C).", "r²SCAN+rVV10 single point in our DFT code, with a search for lower electronic states, 7 runs (90 to 95 atoms): 137 to 239 s each on 16 vCPUs (AMD EPYC, Intel Xeon).", "r²SCAN+rVV10 relaxation of a molecule in our DFT code, with the learned potential PET-MAD choosing the steps, 2 runs (2 to 5 atoms): 10 to 17 s each on 8 vCPUs (AMD EPYC).", "r²SCAN+rVV10 single point of a molecule in our DFT code, with a search for lower electronic states, 2 runs (2 to 5 atoms): 13 to 21 s each on 8 vCPUs (AMD EPYC).", "r²SCAN+rVV10 search for saddles and their ends in our DFT code, with the learned potential PET-MAD choosing the steps (95 atoms): 2,147 s on 16 vCPUs (Intel Xeon 6975P-C).", "rev-vdW-DF2 single point of a molecule in our DFT code, with a search for lower electronic states, 2 runs (2 to 5 atoms): 9 to 11 s each on 8 vCPUs (AMD EPYC).", "RPBE single point of a molecule in our DFT code, with a search for lower electronic states, 2 runs (2 to 5 atoms): 6 to 7 s each on 8 vCPUs (AMD EPYC).", "HSE06-D3(BJ) single point of a molecule in our DFT code, with a search for lower electronic states, 2 runs (2 to 5 atoms): 16 to 33 s each on 8 vCPUs (AMD EPYC, Intel Xeon).", "ωB97M-V single point of a molecule in our DFT code, with a search for lower electronic states, 2 runs (2 to 5 atoms): 23 to 42 s each on 8 vCPUs (AMD EPYC).", "rev-vdW-DF2 single point in our DFT code, with a search for lower electronic states (90 atoms): 99 s on 16 vCPUs (AMD EPYC).", "RPBE single point in our DFT code, with a search for lower electronic states (90 atoms): 69 s on 16 vCPUs (AMD EPYC).", "HSE06-D3(BJ) single point in our DFT code, with a search for lower electronic states (90 atoms): 29 s on one H200.", "ωB97M-V single point in our DFT code, with a search for lower electronic states (90 atoms): 3,566 s on 16 vCPUs (AMD EPYC).", "rev-vdW-DF2 single points on 4 structures in our DFT code, with a search for lower electronic states (95 atoms): 382 s on 16 vCPUs (AMD EPYC).", "RPBE single points on 4 structures in our DFT code, with a search for lower electronic states (95 atoms): 1,474 s on 16 vCPUs (Intel Xeon).", "HSE06-D3(BJ) single points on 4 structures in our DFT code, with a search for lower electronic states (95 atoms): 4,846 s on 16 vCPUs (Intel Xeon).", "a run of our DFT code that needed more memory (93 atoms): 2,397 s on 16 vCPUs (Intel Xeon).", "ωB97M-V single points on 4 structures in our DFT code, with a search for lower electronic states (95 atoms): 288 s on one H100.", "r²SCAN+rVV10 force constants by finite differences in our DFT code, 5 runs (90 to 95 atoms): 369 to 2,301 s each on 16 vCPUs (AMD EPYC, Intel Xeon).", "r²SCAN+rVV10 force constants by finite differences in our DFT code, 2 runs (2 to 5 atoms): 21 to 58 s each on 8 vCPUs (AMD EPYC).", "single points of a molecule or a capped cluster in HSE06-D3(BJ), ωB97M-V, r²SCAN+rVV10, in a triple-zeta basis, in our DFT code, 7 runs (2 to 19 atoms): 3 to 35 s each on 8 vCPUs (AMD EPYC, Intel Xeon).", "CCSD(T) of a molecule or a capped cluster in a triple-zeta basis, with MP2 in a quadruple-zeta one, in our DFT code (14 atoms): 30 s on 16 vCPUs (AMD EPYC).", "CCSD(T) of a molecule or a capped cluster in a triple-zeta basis, with MP2 in a quadruple-zeta one, in our DFT code, 2 runs (2 to 5 atoms): 5 s each on 8 vCPUs (AMD EPYC, Intel Xeon).", "CCSD(T) of a molecule or a capped cluster in a triple-zeta basis, with MP2 in a quadruple-zeta one, in our DFT code, 4 runs (17 to 19 atoms): 83 to 189 s each on 32 vCPUs (AMD EPYC, Intel Xeon)."]}